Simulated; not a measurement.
{"formula": "NiTi3V2(PO4)6", "space_group": "R3", "property": "surface energy and band edges", "of": {"face": "(1 0 -1 4)", "terminations": ["half a plane of O, with O at 0.22 Å beneath it as cut", "half a plane of O, with Ti2O2 at 0.36 Å beneath it as cut"]}, "method": {"name": "r²SCAN+U (U = 2.4 eV on Ni, 1.4 eV on Ti and 1 eV on V) on a slab, with HSE06 for the band edges that are marked so", "program": "dft"}, "notes": ["The cut leaves half of one plane on each side, and a face that ends in a whole plane can have very different values.", "The cut breaks 5.8 Ti–O (2.01 to 2.06 Å), 3.9 V–O (2.15 to 2.20 Å) and 1.9 Ni–O (2.09 Å) bonds per nm², for the two new faces together.", "The slab's two sides differ, so its energy and stress are their means, and any pair of numbers is in the order of the terminations.", "With a U, the d or f electrons at a face may have several states, and no other was sought.", "The slab is bare and stoichiometric. A learned potential (PET-OMat) chose its cut and starting positions, from which r²SCAN+U relaxed it, with its middle held.", "The remaining notes are on the crystal's structure and ground state.", "In our tests on oxides, the gap in r²SCAN with a U missed measured ones by 0.5 eV on average, and was about as often too wide as too narrow.", "r²SCAN+U can choose the wrong magnetic order, or give one to a crystal that really has none."], "caution": "Some of these results are doubtful; see the notes after them.", "structure": {"cell": {"a": 8.565, "c": 20.625}, "sites": [["Ni", "3a", 0, 0, -0.0009], ["Ti", "3a", 0, 0, 0.2132], ["Ti", "3a", 0, 0, 0.5037], ["Ti", "3a", 0, 0, 0.7162], ["V", "3a", 0, 0, 0.36], ["V", "3a", 0, 0, 0.8589], ["P", "9b", 0.0405, 0.3741, 0.7728], ["P", "9b", 0.0399, 0.6681, 0.2755], ["O", "9b", 0.0018, 0.8097, 0.6698], ["O", "9b", 0.0044, 0.1906, 0.1674], ["O", "9b", 0.0036, 0.2043, 0.0449], ["O", "9b", 0.0184, 0.8365, 0.2824], ["O", "9b", 0.0224, 0.1851, 0.7823], ["O", "9b", 0.159, 0.6908, 0.2166], ["O", "9b", 0.1635, 0.4888, 0.1049], ["O", "9b", 0.1664, 0.6924, 0.5976]], "relaxed_in": "r²SCAN+U (U = 2.4 eV on Ni, 1.4 eV on Ti and 1 eV on V)", "starting_structure": "a calculated one from the Alexandria database", "slab": {"atoms": 180, "thickness_A": 21.2, "surface_cell": {"a": 8.56, "b": 12.04, "gamma": 90.0}}}, "values": {"mean_surface_energy_J_per_m2": null, "ionisation_energy_eV": null, "electron_affinity_eV": null}, "ground_state": {"method": "r²SCAN+U", "program": "dft", "energy_above_hull_meV_per_atom": 28, "magnetic_order": "ferromagnetic", "kind_of_order_is_decided_in_this_method": false}, "notes_on_the_results": {"notes": ["The slab, or the cell that it's set against, may not have kept the crystal's state of spins and orbitals, since the slab has under a quarter of that cell's gap. So its figures are unreliable, and none is given as a value.", "The remaining notes are on the crystal's structure and ground state.", "The lowest calculated mixture of competing phases rests on the fitted energy of Ni, with which that metal's compounds are usually off by 0.1 eV for each of its atoms, and seldom by over 0.3. Alloys and other metal-rich compounds of Ni are left out in r²SCAN+U, and one of them might lower the mixture.", "The magnetic order is undecided, since the lowest states are too close to rank with confidence."], "on_the_method": {"known_error": "None applies, since it gives no value."}}, "run_times": {"this_property": ["The learned potential PET-OMat, first guess at the structure, which DFT may not use (36 atoms): 11 s on 4 vCPUs (Intel Xeon).", "The learned potential PET-OMat, screening and relaxations of candidate slabs, 5 runs: from 12 s (at most 96 atoms) to 14 min (at most 200 atoms, 12 faces) on 16 vCPUs, summing to 30 min.", "r²SCAN+U single point, 4 runs (spin-polarised, cell with vacuum): from 19 min to 67 min (both of those: 180 atoms, 35 k-points) on 32 vCPUs, summing to 2.5 h.", "r²SCAN+U single point, 17 runs (spin-polarised): from 60 s (36 atoms, 96 k-points) to 66 min (108 atoms, 49 k-points, cell with vacuum) on 16 vCPUs, summing to 3.1 h.", "r²SCAN+U relaxation in a fixed cell, 7 runs (spin-polarised, cell with vacuum): from 3.5 min (72 atoms, 9 k-points, 7 steps) to 21 min (216 atoms, 4 k-points, 9 steps) on 16 vCPUs, summing to 83 min.", "r²SCAN+U relaxation in a fixed cell (180 atoms, 15 k-points, spin-polarised, cell with vacuum, 9 steps): 17 min on 32 vCPUs (AMD EPYC).", "r²SCAN+U single point with band energies (180 atoms, 35 k-points, bands at 17 k-points, spin-polarised, cell with vacuum): 23 min on 32 vCPUs (AMD EPYC).", "r²SCAN+U single point with band energies (36 atoms, 16 k-points, bands at 1 k-point, spin-polarised): 40 s on 4 vCPUs (Intel Xeon).", "r²SCAN+U single point with band energies, 3 runs (spin-polarised): from 61 s (36 atoms, 50 k-points, bands at 1 k-point) to 24 min (108 atoms, 49 k-points, bands at 20 k-points, cell with vacuum) on 16 vCPUs, summing to 49 min.", "HSE06 single point with band energies (36 atoms, 16 k-points, bands at 1 k-point, spin-polarised): 2.5 min on 16 vCPUs (Intel Xeon).", "HSE06 single point, 2 runs (spin-polarised, cell with vacuum): 15 min (108 atoms, 6 k-points) and 20 min (144 atoms, 4 k-points) on 32 vCPUs (Intel Xeon).", "HSE06 single point (72 atoms, 9 k-points, spin-polarised, cell with vacuum): 9.7 min on 16 vCPUs (AMD EPYC).", "Together these used 216 vCPU-hours.", "These runs were for 3 cuts of its faces together."]}}